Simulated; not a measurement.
{"formula": "Ca2La7", "space_group": "P-31m", "property": "relaxed structure and formation energy", "method": {"name": "r²SCAN", "program": "dft", "known_error": "On alloys and other crystals with few anions or none in our tests, it missed measured formation enthalpies by 0.05 eV per atom and volumes by 1.5% on average. Its competing phases and elements may have used any of our builds. Put on one zero, their energies agreed within 0.13 meV per atom in nine of ten, but about one magnetic run in fifty ended in another state."}, "notes": ["A learned potential took the relaxation's first steps, and DFT finished it. No distortion of lower symmetry was looked for, except any that an order of spins or orbitals brings, so the crystal may be unstable against one.", "The hull is built from a list of measured and predicted phases of these elements, in the same method. Most of those were relaxed by a learned potential and then loosely by DFT, which in a few left the potential's cell as it was.", "The states at the Fermi level are averaged over about 0.1 eV.", "A label such as La1 counts that element's sites, in the structure's order.", "The formation energy is relative to fcc Ca and double hcp La.", "Our list of phases has no other structure of this formula, so none was compared.", "r²SCAN can give a metal moments that are too large, or that the real one lacks, and can choose the wrong order."], "caution": "Some of these results are doubtful; see the notes after them.", "structure": {"cell": {"a": 6.65, "c": 9.389}, "sites": [["Ca", "2c", "1/3", "2/3", 0], ["La", "1a", 0, 0, 0], ["La", "6k", 0.3294, 0, 0.3393]], "relaxed_in": "r²SCAN", "before_relaxation": {"source": "a calculated one from the Alexandria database", "space_group": "P-31m", "cell": {"a": 6.549, "c": 9.207}, "sites": [["Ca", "2c", "1/3", "2/3", 0], ["La", "1a", 0, 0, 0], ["La", "6k", 0.3231, 0, 0.3412]]}}, "values": {"formation_energy_eV_per_atom": 0.02, "energy_above_hull_meV_per_atom": 20, "cohesive_energy_eV_per_atom": 3.5, "band_gap_eV": 0.0, "states_at_fermi_level_per_eV_per_atom": 0.97, "unenhanced_sommerfeld_coefficient_mJ_per_K2_per_mol_of_atoms": 2.3, "density_g_per_cm3": 4.86, "volume_Å3_per_atom": 39.95, "magnetic_order": "antiferromagnetic", "kind_of_order_is_decided_in_this_method": true, "net_moment_μB_per_formula_unit": 0.0, "dimensions_of_bonding": 3, "is_polar": false, "nearest_neighbours_Å": {"La–La": 3.73, "Ca–Ca": 3.84, "Ca–La": 3.84}, "neighbours": {"Ca": "3 Ca at 3.84 Å and 9 La (3 at 3.84 and 6 at 3.89 Å) [cuboctahedron]", "La1": "6 Ca at 3.84 Å and 6 La at 3.87 Å [cuboctahedron]", "La2": "10 La at 3.73 to 3.87 Å and 2 Ca at 3.89 Å [cuboctahedron]"}, "lowest_mixture_of_other_formulas": [{"formula": "La", "share_of_atoms": 0.778}, {"formula": "Ca", "share_of_atoms": 0.222}], "energy_above_that_mixture_meV_per_atom": 20}, "notes_on_the_results": {"notes": ["The relaxed crystal is itself among the listed phases, one from Alexandria.", "In its magnetic order, a distortion shifts atoms by up to 0.08 Å, which is averaged out in the structure that is given."]}, "run_times": {"relaxation_and_ground_state": ["The learned potential PET-MAD, first guess at the structure, which DFT may not use (9 atoms): 22 s on 4 vCPUs (AMD EPYC).", "r²SCAN single point, 5 runs (9 atoms): from 13 s (150 k-points, light settings) to 59 s (192 k-points, spin-polarised, light settings) on 4 vCPUs (AMD EPYC), summing to 3.4 min.", "r²SCAN single point, 5 runs (spin-polarised, light settings): from 27 s (18 atoms, 75 k-points) to 75 s (18 atoms, 90 k-points) on 16 vCPUs (AMD EPYC), summing to 4.7 min.", "r²SCAN relaxation, 6 runs (spin-polarised): from 32 s (9 atoms, 294 k-points, 3 steps) to 4.0 min (36 atoms, 75 k-points, 2 steps) on 16 vCPUs (AMD EPYC), summing to 11 min.", "r²SCAN single point with band energies (36 atoms, 75 k-points, bands at 36 k-points, spin-polarised): 4.9 min on 16 vCPUs (AMD EPYC).", "Together these used 5.7 vCPU-hours."]}}